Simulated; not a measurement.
{"formula": "CaTa2O6", "space_group": "P-31m", "property": "band gap", "method": {"name": "HSE06, without phonons or spin–orbit coupling, but for the values that name the coupling", "program": "dft"}, "notes": ["HSE06's band edges were sought on its k-mesh, at points where the ground state's bands lie at or near their edges, and where its own levels pointed to a narrower gap. So a place that symmetry doesn't fix is usually taken from those bands, and is only rough.", "The change that spin–orbit coupling makes to the gap is from HSE06 made self-consistent with it.", "Coordinates of k are in the reciprocal axes of the conventional cell."], "values": {"band_gap_eV": 5.85, "gap_type": "indirect, but nearly direct", "valence_top_at": "near k = (0.37, 0, 0)", "conduction_bottom_at": "M", "least_direct_gap_eV": 5.87, "least_direct_gap_at": "M", "band_gap_with_spin_orbit_eV": 5.84, "least_direct_gap_with_spin_orbit_eV": 5.86}, "measured": ["Measured on CaTa2O6 (phase not stated): band gap 4.0 eV."], "structure": {"cell": {"a": 5.277, "c": 4.96}, "sites": [["Ca", "1a", 0, 0, 0], ["Ta", "2d", "1/3", "2/3", 0.5], ["O", "6k", 0.37, 0, 0.283]], "relaxed_in": "r²SCAN", "starting_structure": "a calculated one from the Alexandria database"}, "ground_state": {"method": "r²SCAN", "program": "dft", "energy_above_hull_meV_per_atom": 46, "band_gap_eV": 4.75, "band_gap_with_spin_orbit_eV": 4.73, "magnetic_order": "none"}, "notes_on_the_results": {"notes": ["At their nearest, the two edges' k-points lie 0.17 Å⁻¹ apart.", "The remaining notes are on the crystal's structure and ground state.", "The crystal lies 46 meV per atom above another structure of this formula, a measured one (COD 9012587) in space group Pnma."], "on_the_method": {"known_error": "In our tests on 35 oxides of early transition metals to which it gave over 4 eV, HSE06's gap was always wider than the measured one, mostly an edge of absorption, by 1.0 eV on average."}}, "run_times": {"this_property": ["HSE06 single point with band energies, 2 runs (9 atoms, 4×4×4 k-mesh): 12 s (bands at 1 k-point) and 21 s (bands at 2 k-points) on 16 vCPUs.", "HSE06+SOC single point with band energies (9 atoms, 4×4×4 k-mesh, bands at 1 k-point): 63 s on 16 vCPUs (AMD EPYC).", "Together these used 26 vCPU-minutes."]}}